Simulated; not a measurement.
{"formula": "FeCoGe4", "space_group": "I4/mcm", "property": "magnetic ground state among collinear orders", "method": {"name": "r²SCAN", "program": "dft", "known_error": "On metals of V to Ni other than oxides and halides in our tests, it told rightly whether a magnet has a net moment or is an antiferromagnet in 82 of 96, made strong magnets' net moments 14% too large on average, and gave moments to 13 of 22 that have no magnetic order. Its competing phases and elements may have used any of our builds. Put on one zero, their energies agreed within 0.13 meV per atom in nine of ten, but about one magnetic run in fifty ended in another state."}, "notes": ["The moments are spins alone, and a site's is that within a sphere whose radius is about 0.4 of its atom's shortest bond.", "r²SCAN puts the magnetic metals Cr, Fe and Co too low in energy beside many of their compounds, so one that has been made can seem unstable, most of all where that element is among its competing phases.", "Plain r²SCAN's moments in the antiferromagnetic metals that we tested were about right where the measured ones are large, but 1 to 2 μB too high where those are about 2 μB or less. Plain r²SCAN also gives moments, small or large, to many metals that have no magnetic order."], "caution": "Some of these results are doubtful; see the notes after them.", "structure": {"cell": {"a": 5.775, "c": 10.34}, "sites": [["Fe", "4c", 0, 0, 0], ["Co", "4a", 0, 0, 0.25], ["Ge", "16l", 0.1566, 0.6566, 0.1324]], "relaxed_in": "r²SCAN", "starting_structure": "a calculated one from the Alexandria database"}, "values": {"magnetic_order": "antiferromagnetic", "kind_of_order_is_decided_in_this_method": true, "net_moment_μB_per_formula_unit": 0.0, "site_moments_μB": {"Fe": [2.42, -2.42]}, "list_of_orders": [{"order": "the ground state's order (spins opposed in all of the Fe–Fe pairs at 4.05 Å and all at 5.26 Å)", "energy_meV_per_magnetic_atom": -132}, {"order": "spins opposed in half of the Fe–Fe pairs at 4.05 Å and none at 5.26 Å", "energy_meV_per_magnetic_atom": -100}, {"order": "spins opposed in all of the Fe–Fe pairs at 4.05 Å and none at 5.26 Å", "energy_meV_per_magnetic_atom": -64}, {"order": "spins opposed in half of the Fe–Fe pairs at 4.05 Å and half at 5.26 Å", "energy_meV_per_magnetic_atom": -37}, {"order": "parallel spins", "energy_meV_per_magnetic_atom": 0}]}, "ground_state": {"method": "r²SCAN", "program": "dft", "energy_above_hull_meV_per_atom": 201}, "notes_on_the_results": {"notes": ["By their coarse meshes of k-points, the list's energies can be several meV off.", "Spins are opposed in all of the Fe–Fe pairs at 4.08 Å and in all at 5.17 Å. The spins form alternating (101) layers, 2.5 Å apart.", "This is the lowest state found from 13 collinear starts. The list's distances and energies, per Fe, are from rougher runs with fewer k-points, on the structure relaxed from parallel spins. With the two compared states relaxed and with the full k-points, this state lies 162 meV per Fe below parallel spins. The list leaves out further states, from −28 up."]}}